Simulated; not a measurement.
{"formula": "BaCl2·H2O", "space_group": "Pnma", "property": "Seebeck coefficient against doping and temperature", "of": {"carriers": "electrons"}, "method": {"name": "Boltzmann equation at a constant relaxation time, on HSE06's bands with spin–orbit coupling", "program": "The DFT code and BoltzTraP2 26.3.1", "known_error": "In our only tests with gaps over 1 eV in r²SCAN, on three oxides and TiCoSb, whose gaps reach 2.2 eV, it fell short of all 14 measured coefficients, typically by a third. Our tests had bands that were fitted to HSE06's levels at fewer k-points. Our checks add no k-points between the lines that a note describes, so a value can occasionally be off by several times what they show, above all where many bands cross near an edge, as in a supercell."}, "notes": ["Each mass is that of one parabolic band with as many electrons and the same conductivity or Seebeck coefficient.", "The values without an axis are for grains of all orientations side by side.", "While one sign of carrier conducts, the coefficient depends on how the relaxation time changes with energy, and not on its length. The second set of values has scattering in proportion to the density of states, which in doped crystals missed measurements by more, nearly always falling short, and sometimes had the wrong sign.", "Doping only moves the Fermi level in the static crystal's bands, which is crude at 10²¹ per cm³. Phonon drag and polarons are left out, and whether the crystal can be so doped or so heated isn't calculated.", "The remaining notes are on the crystal's structure and ground state.", "The gap in r²SCAN is typically 20 to 30% too narrow, by our tests."], "structure": {"cell": {"a": 11, "b": 4.515, "c": 9.124}, "sites": [["Ba", "4c", 0.1916, 0.25, 0.1013], ["O", "4c", 0.1535, 0.25, 0.5912], ["H", "4c", 0.0824, 0.25, 0.6551], ["H", "4c", 0.1185, 0.25, 0.494], ["Cl", "4c", 0.3783, 0.25, 0.8297], ["Cl", "4c", 0.3967, 0.25, 0.377]], "relaxed_in": "r²SCAN", "starting_structure": "a calculated one from the Materials Project"}, "values": {"net_doping_per_cm3": [1e+18, 1e+19, 1e+20, 1e+21], "seebeck_coefficient_microvolt_per_K": {"300 K": [-381, -193, -62, -20], "600 K": [-478, -284, -125, -48], "900 K": [-547, -352, -179, -74]}, "seebeck_coefficient_with_scattering_by_density_of_states_microvolt_per_K": {"300 K": [-335, -151, -24, 25], "600 K": [-418, -224, -54, 25], "900 K": [-469, -272, -90, 18]}, "seebeck_coefficient_by_axis_microvolt_per_K": {"a": {"300 K": [-381, -192, -61, -1], "600 K": [-476, -282, -121, -16], "900 K": [-540, -344, -167, -33]}, "b": {"300 K": [-382, -194, -63, -40], "600 K": [-482, -288, -132, -79], "900 K": [-562, -366, -199, -110]}, "c": {"300 K": [-381, -192, -60, -5], "600 K": [-475, -281, -120, -19], "900 K": [-538, -343, -166, -39]}}, "conductivity_over_relaxation_time_1e18_per_ohm_m_s": {"300 K": [0.066, 0.65, 6.0, 33], "600 K": [0.062, 0.62, 5.6, 31], "900 K": [0.055, 0.55, 5.0, 29]}, "conductivity_over_relaxation_time_by_axis_1e18_per_ohm_m_s": {"a": {"300 K": [0.063, 0.62, 5.7, 27], "600 K": [0.059, 0.59, 5.3, 24], "900 K": [0.052, 0.51, 4.6, 21]}, "b": {"300 K": [0.07, 0.69, 6.5, 47], "600 K": [0.067, 0.66, 6.2, 46], "900 K": [0.062, 0.61, 5.8, 44]}, "c": {"300 K": [0.065, 0.64, 5.8, 26], "600 K": [0.06, 0.6, 5.3, 23], "900 K": [0.052, 0.52, 4.6, 21]}}, "fermi_level_above_the_conduction_band_bottom_eV": {"300 K": [-0.05, 0.02, 0.17, 0.48], "600 K": [-0.16, -0.03, 0.15, 0.46], "900 K": [-0.29, -0.11, 0.11, 0.43]}, "conductivity_mass_in_electron_masses": {"300 K": [0.43, 0.43, 0.47, 0.85], "600 K": [0.45, 0.46, 0.5, 0.91], "900 K": [0.51, 0.51, 0.57, 0.98]}, "seebeck_mass_in_electron_masses": {"300 K": [0.42, 0.42, 0.45, 0.67], "600 K": [0.44, 0.45, 0.51, 0.8], "900 K": [0.51, 0.51, 0.57, 0.86]}, "highest_power_factor_over_relaxation_time_1e10_W_per_m_K2_s": {"300 K": 3.1, "600 K": 9.9, "900 K": 19}, "doping_at_that_power_factor_per_cm3": {"300 K": 3e+20, "600 K": 3e+20, "900 K": 3e+20}, "seebeck_coefficient_at_that_power_factor_microvolt_per_K": {"300 K": -44, "600 K": -84, "900 K": -116}, "with_a_coefficient_of_at_least_100_microvolt_per_K": {"highest_power_factor_over_relaxation_time_1e10_W_per_m_K2_s": {"300 K": 2.7, "600 K": 9.5}, "doping_at_that_power_factor_per_cm3": {"300 K": 2e+19, "600 K": 2e+20}, "seebeck_coefficient_at_that_power_factor_microvolt_per_K": {"300 K": -136, "600 K": -101}}, "gap_of_these_bands_eV": 6.59}, "ground_state": {"method": "r²SCAN", "program": "dft", "energy_above_hull_meV_per_atom": 1, "magnetic_order": "none"}, "notes_on_the_results": {"notes": ["HSE06's levels were calculated at every k-point. A rough fit to them, from r²SCAN's bands, served only to choose the first of those k-points.", "The bands have a gap of 6.59 eV, against a gap of 5.89 eV in r²SCAN with spin–orbit coupling.", "Within 0.3 eV of their bottom, the conduction bands have minima at Γ (one valley) and at Γ (one valley, 0.24 eV higher).", "The sums count the calculated bands' states within 1.2 eV of the band edges, with BoltzTraP2's limit on the Fermi function's argument (fd._FD_XMAX) set to 60. For the second set, our script finds the mean squared velocity at each energy in bins of 0.005 meV, on up to eight randomly shifted k-meshes.", "BoltzTraP2 interpolated the bands from 205 k-points that symmetry leaves distinct, and misses further points near the edges by about 2 meV. The crystal's lattice planes lie up to 11.0 Å apart, so each k-point near a band edge was put on a line of 12 across the zone, at right angles to those planes. As a check, the sums were repeated with lines of half as many, and with a Fourier series that is smoother from one line to the next, each time with other random shifts. That changes the given tables of Seebeck coefficients and conductivities by 1% or less, with a coefficient's size taken as at least 86 μV/K and at most 500.", "The highest power factor is sought among the dopings of 10¹⁷ to 10²¹ per cm³ that give the coefficient the carriers' own sign, and leave the Fermi level within 0.5 eV of the gap. At 300 and 600 K its coefficient is under 100 μV/K in size, so the carriers' own conduction of heat would leave a poor thermoelectric."]}, "run_times": {"this_property": ["r²SCAN+SOC single point with band energies, 4 runs (24 atoms, 24 k-points): from 21 s (bands at 24 k-points) to 43 s (bands at 56 k-points) on 16 vCPUs (AMD EPYC), summing to 1.9 min.", "Gaussian-process model of a hybrid's correction to the bands, 4 runs: 1 to 3 s each on 4 vCPUs (Intel Xeon), summing to 8 s.", "HSE06+SOC single point with band energies, 3 runs (24 atoms, 8 k-points, light settings): from 2.2 min (bands at 12 k-points) to 3.3 min (bands at 18 k-points) on 16 vCPUs (AMD EPYC), summing to 8.3 min.", "HSE06+SOC single point with band energies, 3 runs (24 atoms, 8 k-points, light settings): from 4.8 min (bands at 15 k-points) to 34 min (bands at 122 k-points) on 16 vCPUs (Intel Xeon), summing to 68 min.", "BoltzTraP2, band interpolation and Boltzmann transport, 3 runs (24 atoms, 28 bands): from 38 s (205 irreducible k-points) to 42 s (147 irreducible k-points) on 4 vCPUs (AMD EPYC), summing to 2.0 min.", "BoltzTraP2, band interpolation and search for valleys (24 atoms, 28 bands, 83 irreducible k-points): 3 s on 4 vCPUs (AMD EPYC).", "Together these used 21 vCPU-hours."]}}